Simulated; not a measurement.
{"formula": "MoRh2Pt6", "space_group": "P4_2/mnm", "property": "relaxed structure and formation energy", "method": {"name": "r²SCAN", "program": "dft", "known_error": "On alloys and other crystals with few anions or none in our tests, it missed measured formation enthalpies by 0.05 eV per atom and volumes by 1.5% on average. Its competing phases and elements may have used any of our builds. Put on one zero, their energies agreed within 0.13 meV per atom in nine of ten, but about one magnetic run in fifty ended in another state."}, "notes": ["A learned potential took the relaxation's first steps, and DFT finished it. No distortion of lower symmetry was looked for, except any that an order of spins or orbitals brings, so the crystal may be unstable against one.", "The values with spin–orbit coupling rest on a further run, with no atom moved. All the others leave it out.", "The hull is built from a list of measured and predicted phases of these elements, in the same method. Most of those were relaxed by a learned potential and then loosely by DFT, which in a few left the potential's cell as it was.", "In our tests the cohesive energies of 22 transition metals missed by 0.4 eV per atom on average, and a compound carries its elements' errors in proportion.", "The states at the Fermi level are averaged over about 0.1 eV.", "A label such as Pt1 counts that element's sites, in the structure's order.", "The formation energy is relative to bcc Mo, fcc Rh and fcc Pt.", "Our list of phases has no other structure of this formula, so none was compared."], "values": {"formation_energy_eV_per_atom": -0.221, "energy_above_hull_meV_per_atom": 0, "cohesive_energy_eV_per_atom": 5.84, "band_gap_eV": 0.0, "states_at_fermi_level_per_eV_per_atom": 1.01, "unenhanced_sommerfeld_coefficient_mJ_per_K2_per_mol_of_atoms": 2.39, "density_g_per_cm3": 18.25, "volume_Å3_per_atom": 14.89, "magnetic_order": "none", "formation_energy_with_spin_orbit_eV_per_atom": -0.212, "band_gap_with_spin_orbit_eV": 0.0, "states_at_fermi_level_with_spin_orbit_per_eV_per_atom": 1.03, "dimensions_of_bonding": 3, "is_polar": false, "nearest_neighbours_Å": {"Rh–Pt": 2.67, "Mo–Rh": 2.7, "Mo–Pt": 2.72}, "neighbours": {"Mo": "4 Rh at 2.70 Å and 8 Pt (4 at 2.72 and 4 at 2.73 Å) [cuboctahedron]", "Rh": "10 Pt at 2.67 to 2.86 Å and 2 Mo at 2.70 Å [cuboctahedron]", "Pt1": "4 Rh (2 at 2.67 and 2 at 2.86 Å), 2 Mo at 2.72 Å and 6 Pt (4 at 2.74 and 2 at 2.81 Å) [cuboctahedron]", "Pt2": "1 Mo at 2.73 Å, 3 Rh (2 at 2.73 and 1 at 2.84 Å) and 8 Pt at 2.74 to 2.86 Å [cuboctahedron]"}, "shortest_distances_of_other_pairs_Å": {"Rh–Rh": 3.74, "Mo–Mo": 3.88}, "lowest_mixture_of_other_formulas": [{"formula": "MoPt8", "space_group": "I4/mmm", "share_of_atoms": 0.5, "formation_energy_eV_per_atom": -0.194, "structure_is_from": "Alexandria"}, {"formula": "MoRh4Pt4", "space_group": "I4/mmm", "share_of_atoms": 0.5, "formation_energy_eV_per_atom": -0.199, "structure_is_by_analogy": true}], "energy_above_that_mixture_meV_per_atom": -24}, "structure": {"cell": {"a": 8.311, "c": 3.88}, "sites": [["Mo", "2a", 0, 0, 0], ["Rh", "4f", 0.3407, 0.3407, 0], ["Pt", "4g", 0.3383, 0.6617, 0], ["Pt", "8i", -0.0002, 0.328, 0]], "relaxed_in": "r²SCAN", "before_relaxation": {"source": "a guess, made by putting other elements into another crystal's structure, and relaxing or resizing it with learned potentials", "space_group": "P4_2/mnm", "cell": {"a": 8.313, "c": 3.889}, "sites": [["Mo", "2a", 0, 0, 0], ["Rh", "4f", 0.3392, 0.3392, 0], ["Pt", "4g", 0.339, 0.661, 0], ["Pt", "8i", 0.0004, 0.3281, 0]]}}, "notes_on_the_results": {"notes": ["The relaxed crystal is itself among the listed phases, one built by analogy with a form of TaRh₂Pt₆.", "No lower state came from starting with parallel or opposed spins. The first, coarse run had moments, which died in the relaxation."]}, "run_times": {"relaxation_and_ground_state": ["The learned potential PET-MAD, first guess at the structure, which DFT may not use (18 atoms): 12 s on 4 vCPUs (Intel Xeon).", "r²SCAN single point, 3 runs (18 atoms): from 21 s (192 k-points, light settings) to 25 s (160 k-points, light settings) on 4 vCPUs (Intel Xeon), summing to 68 s.", "r²SCAN single point, 18 runs: from 8 s to 76 s (both of those: 18 atoms, 160 k-points, spin-polarised, light settings) on 16 vCPUs, summing to 6.7 min.", "r²SCAN relaxation, 2 runs (18 atoms, 160 k-points, spin-polarised, 4 steps): 26 to 46 s each on 16 vCPUs.", "r²SCAN single point with band energies (18 atoms, 160 k-points, bands at 109 k-points): 18 s on 16 vCPUs (Intel Xeon).", "r²SCAN single point with density of states (18 atoms, 64 k-points, 512-point k-mesh for the density of states): 14 s on 16 vCPUs (AMD EPYC).", "r²SCAN+SOC single point with density of states (18 atoms, 64 k-points, 512-point k-mesh for the density of states): 37 s on 16 vCPUs (AMD EPYC).", "Together these used 2.5 vCPU-hours."]}}